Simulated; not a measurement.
{"formula": "Zn4B6O13", "space_group": "I-43m", "property": "surface energy and band edges", "of": {"face": "(1 1 1)", "terminations": ["3 Zn, with Zn at 0.48 Å beneath it as cut", "6 B, with 3 O at 0.24 Å beneath it as cut"]}, "method": {"name": "r²SCAN on a slab", "program": "dft"}, "notes": ["The cut breaks 7.3 Zn–O (1.96 to 1.97 Å) and 6.2 B–O (1.47 Å) bonds per nm², for the two new faces together.", "The slab's two sides differ, so its energy and stress are their means, and any pair of numbers is in the order of the terminations.", "The slab is bare and stoichiometric. A learned potential (PET-OMat) chose its cut.", "The remaining notes are on the crystal's structure and ground state.", "The gap in r²SCAN is typically 20 to 30% too narrow, by our tests."], "caution": "Some of these results are doubtful; see the notes after them.", "values": {"mean_surface_energy_J_per_m2": null, "ionisation_energy_eV": null, "electron_affinity_eV": null}, "structure": {"cell": {"a": 7.462}, "sites": [["Zn", "8c", 0.1527, 0.1527, 0.1527], ["B", "12d", 0.25, 0.5, 0], ["O", "2a", 0, 0, 0], ["O", "24g", 0.14, 0.14, 0.4151]], "relaxed_in": "r²SCAN", "starting_structure": "a measured one from the Crystallography Open Database", "slab": {"atoms": 184, "thickness_A": 17.2, "surface_cell": {"a": 10.55, "b": 10.55, "gamma": 60.0}}}, "ground_state": {"method": "r²SCAN", "program": "dft", "energy_above_hull_meV_per_atom": 0, "magnetic_order": "none"}, "notes_on_the_results": {"notes": ["As cut, the slab has an electric field inside, from a polar cut or from charge that passes between its sides, and it wasn't relaxed. Another termination of this face needn't have one. Such a field tilts a slab's levels, and makes its energy depend on its thickness. So its figures are unreliable, and none is given as a value."], "on_the_method": {"known_error": "None applies, since it gives no value."}}, "run_times": {"this_property": ["The learned potential PET-OMat, first guess at the structure, which DFT may not use (23 atoms): 10 s on 4 vCPUs (Intel Xeon).", "The learned potential PET-OMat, screening and relaxations of candidate slabs, 6 runs: from 92 s (at most 128 atoms, 1 face) to 5.0 min (at most 128 atoms, 5 faces) on 16 vCPUs, summing to 17 min.", "r²SCAN single point, 25 runs: from 12 s (92 atoms, 2 k-points, cell with vacuum) to 12 min (184 atoms, 40 k-points, cell with vacuum) on 16 vCPUs (AMD EPYC), summing to 63 min.", "r²SCAN single point, 7 runs: from 11 s (23 atoms, 48 k-points) to 43 s (46 atoms, 40 k-points) on 4 vCPUs (AMD EPYC), summing to 2.3 min.", "r²SCAN relaxation in a fixed cell, 4 runs (cell with vacuum): from 21 s (46 atoms, 9 k-points, 7 steps) to 98 s (92 atoms, 6 k-points, 14 steps) on 16 vCPUs (AMD EPYC), summing to 3.9 min.", "r²SCAN single point with band energies, 2 runs (cell with vacuum): 45 s (69 atoms, 16 k-points, bands at 20 k-points) and 2.2 min (138 atoms, 8 k-points, bands at 17 k-points) on 16 vCPUs (AMD EPYC).", "r²SCAN single point with band energies, 2 runs (23 atoms, bands at 1 k-point): 6 s (3×3×3 k-mesh) and 7 s (32 k-points) on 4 vCPUs (AMD EPYC).", "HSE06 single point with band energies (23 atoms, 3×3×3 k-mesh, bands at 1 k-point): 11 s on 16 vCPUs (AMD EPYC).", "HSE06 single point, 2 runs (cell with vacuum): 27 s (46 atoms, 4 k-points) and 49 s (92 atoms, 2 k-points) on 16 vCPUs (AMD EPYC).", "Together these used 24 vCPU-hours.", "These runs were for 8 cuts of its faces together."]}}